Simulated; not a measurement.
{"defect": "interstitial F", "place": "10.8 Å from the electrode's outer plane at interface 2, in the monoclinic HfO₂", "stack": "monoclinic HfO₂(010) between TiN(001) electrodes with 7.5 more O per nm²", "series": ["Interstitial F, in a stack of monoclinic HfO₂(010) between TiN(001) electrodes with 7.5 more O per nm², by its depth", "Interstitials in the middle of the oxide, in a stack of monoclinic HfO₂(010) between TiN(001) electrodes with 7.5 more O per nm², by the element", "Interstitial F in the middle of the oxide, for monoclinic HfO₂ between electrodes, by the electrode"], "model": "The clean cell has 304 atoms and an area of 107 Å², with sides of 10.6 and 10.7 Å. It repeats the electrode and the oxide with no vacuum, so it's a shorted capacitor with two interfaces, whose outer planes of metal are 21.9 Å apart. The electrode is 5 atomic planes of rock-salt TiN(001). It's strained by +2.5% and −3.0% in the plane, to fit the oxide, which has r²SCAN's lattice. The oxide has 8 O atoms beyond its formula for each interface. From interface 1 to 2, its planes of 8 cations have 16, 16, 16, 16, 16, 16, 16 and 16 O atoms before, between and after them. The learned potential PET-MAD annealed its faces from 2200 K, with springs that kept the electrode whole and the layers from mixing. r²SCAN took the lowest of 3 such stacks, tried 14 local disturbances on it (none of the last round lowered it by over 0.06 eV), and relaxed its atoms and period. It is one model, and a real interface has many structures.", "method": "Plane-wave PAW DFT, with waves that fade out about a cutoff of 510 eV and end at 561, a shifted 2×2×1 k-mesh and 0.2 eV of Gaussian smearing, extrapolated to none. The meta-GGA r²SCAN and the screened hybrid HSE06 each relaxed all the atoms, and the meta-GGA LAK is a single point on r²SCAN's structures. Each functional's last run had a search for lower electronic states, and a free spin unless a note says otherwise. A hybrid gives the oxide the widest gap of these, and is the least suited to the metal. The learned potential PET-MAD relaxed 29 starts at this site. r²SCAN relaxed 3 of the resulting forms, and then the lowest with its ions moved as for a higher and a lower charge. HSE06 began from r²SCAN's lowest, from any near rival of another charge, and with those moves if a level lay near the Fermi level. Before r²SCAN's lowest form was chosen, another learned potential relaxed 64 distortions of the best so far, and r²SCAN relaxed 1 of the new forms that it gave. The lattice is the clean stack's. Every formation energy includes r²SCAN's step to a 4×4×1 mesh, which is +0.04 eV. The oxide's band edges are its bulk's in the same functional, lined up by the potential at its inner atoms. The cell is neutral, so any charge on the defect comes from the electrodes, whose Fermi level sets it. Every value is for this cell's 9.4 × 10¹³ defects per cm², with no correction to a lone defect. Inside the oxide that density favours smaller charges, lowers a positive defect's levels and raises a negative one's. No value has vibrations or temperature.", "known_errors": "Against 10 measured barriers for electrons, in stacks with stoichiometric interfaces, HSE06 was 1.34 eV off on average (42% of their size), mostly too low. That failed our check, as it did no better between like cases than predicting no change. Against 8 measured barriers for electrons, in stacks with oxidised interfaces, HSE06 was 0.80 eV off on average (25% of their size), mostly too low. That failed our check, as it did no better between like cases than predicting no change. A defect's shift of the barrier had the measured sign in 9 of 9 cases in HSE06, as a median over sites, though 7 of those medians were under 0.1 eV. No formation energy or size of a shift was checked. Where this model's barriers differ from a real gate's, a defect inside the oxide can take another charge there, and its energy differs by about its charge times that. In r²SCAN, doubling the cell's area (at one k-point) lowered the formation energies of charged defects inside the oxide by 0.07 to 0.21 eV in HfO₂ (four cases, averaging 3.5% of their mean size) and by 0.4 to 0.5 eV in SiO₂ (three, 23%). It moved two in amorphous Al₂O₃ by −0.1 and +0.7 eV, the second of which had rebuilt the small cell's glass, and two at an interface by up to 0.06 eV. A harder search, from other random starts, agreed within 0.02 eV in 22 of 23 sampled cases, and lowered one O vacancy in a glass by 1.4 eV (23%). Both used only PET-MAD. Further starts from another learned potential lowered 5 of 50 cases by over 0.1 eV, by a median of 0.4 eV (19%) and up to 4.8, and the method says whether this case had those. No search annealed, so a lower form can still be missed, above all in a glass.", "notes": ["In HSE06 the spins of far atoms differ from the clean stack's, which adds noise to that energy.", "Only places within 3 to 4 Å of one void were tried."], "conventions": "A formation energy exchanges atoms with F₂ molecules. Edges and peaks count from the Fermi level, and the near atoms' places from the defect, with z rising through the oxide from interface 1 to 2. The barrier runs from the Fermi level to the oxide's conduction edge, and HSE06's is for its own relaxed stack. The bands' shift fades towards a far electrode because the two are shorted. A peak is one in the density of Kohn–Sham states on the oxide's atoms near the defect, between −5 and +2.8 eV, and isn't a charge transition level. An orbital of both spins that lay wholly on those atoms would count as two states. The defect's charge state counts from the clean site, and is inferred from the count of electrons, the spin and the electrode's gain of Bader electrons, where those agree. Other charge states are given if they were found within 0.7 eV in r²SCAN, or 0.35 in HSE06. The electrode's gain is a tenth to four fifths of the charge, since the oxide's polarisation offsets part of it, and its outer layer can take part.", "formation_energy_eV": {"HSE06": -1.79, "LAK": -2.08, "r²SCAN": -2.0}, "inferred_charge_state": {"HSE06": "−1", "LAK": "−1", "r²SCAN": "−1"}, "electron_barrier_of_the_clean_interface_eV": {"HSE06": 2.16, "LAK": 2.04, "r²SCAN": 1.93}, "agreement_of_the_functionals": {"formation_energy": "the same sign in all, with a spread of 0.29 eV, or 15% of its mean size"}, "relaxed_structure": {"HSE06": {"bonds_angstrom": {"F305": {"Hf207": 2.14, "Hf228": 2.29, "Hf204": 2.45}}, "largest_move_of_a_host_atom_angstrom": {"within 5 Å": 0.64, "beyond": 0.11}, "near_atoms_angstrom": {"F305": [0.0, 0.0, 0.0], "Hf207": [2.04, -0.65, 0.04], "O212": [-1.87, 0.55, 1.14], "Hf228": [-0.5, -0.62, 2.15], "O224": [1.43, 0.26, 1.81], "O195": [0.87, -1.65, -1.52], "O188": [-0.61, 1.14, -2.05], "Hf204": [-1.43, 1.97, -0.33], "O213": [0.7, -2.14, 1.11], "O199": [2.12, 1.06, -1.1], "O192": [-1.8, -1.56, -1.49], "Hf202": [-0.57, -2.95, -0.4], "O218": [-1.94, -2.05, 1.15], "Hf180": [-0.53, -0.67, -2.97], "O216": [-0.14, 2.92, 1.12], "Hf208": [-3.23, -0.7, 0.11], "O200": [-3.13, 0.97, -1.07]}}, "r²SCAN": {"bonds_angstrom": {"F305": {"Hf207": 2.16, "Hf228": 2.29, "Hf204": 2.42}}, "largest_move_of_a_host_atom_angstrom": {"within 5 Å": 0.67, "beyond": 0.11}}}, "other_minima_without_the_electronic_search": {"r²SCAN": [{"eV_higher": 0.35, "bonded_to": "four Hf"}]}, "electrons": {"HSE06": {"oxide_edges_nearest_the_defect_in_the_clean_stack_eV": {"valence": -3.52, "conduction": 2.16}, "those_edges_as_the_layer_of_defects_shifts_them_eV": {"valence": -3.13, "conduction": 2.55}, "peaks_that_it_adds_in_that_gap": "none found", "bader_electrons_gained_by_the_electrode": -0.37, "bader_charges": {"F305": -0.82, "Hf207": 2.79, "Hf228": 2.79, "Hf204": 2.79}, "their_changes_from_the_clean_stack": {"Hf207": 0.02, "Hf228": 0.01, "Hf204": 0.02}, "spin_on_the_near_atoms_muB": 0.0, "shift_of_the_oxide's_bands_eV_by_distance_from_that_interface": {"4 Å": 0.19, "7 Å": 0.34, "11 Å": 0.39, "15 Å": 0.26, "18 Å": 0.15}}, "LAK": {"oxide_edges_nearest_the_defect_in_the_clean_stack_eV": {"valence": -2.76, "conduction": 2.04}, "those_edges_as_the_layer_of_defects_shifts_them_eV": {"valence": -2.42, "conduction": 2.39}, "peaks_that_it_adds_in_that_gap": "none found", "bader_electrons_gained_by_the_electrode": -0.34, "bader_charges": {"F305": -0.82, "Hf207": 2.8, "Hf228": 2.79, "Hf204": 2.79}, "their_changes_from_the_clean_stack": {"Hf207": 0.02, "Hf228": 0.01, "Hf204": 0.02}, "spin_on_the_near_atoms_muB": 0.0, "shift_of_the_oxide's_bands_eV_by_distance_from_that_interface": {"4 Å": 0.16, "7 Å": 0.3, "11 Å": 0.34, "15 Å": 0.22, "18 Å": 0.12}}, "r²SCAN": {"oxide_edges_nearest_the_defect_in_the_clean_stack_eV": {"valence": -2.65, "conduction": 1.93}, "those_edges_as_the_layer_of_defects_shifts_them_eV": {"valence": -2.32, "conduction": 2.27}, "peaks_that_it_adds_in_that_gap": "none found", "bader_electrons_gained_by_the_electrode": -0.35, "bader_charges": {"F305": -0.81, "Hf207": 2.75, "Hf228": 2.74, "Hf204": 2.75}, "their_changes_from_the_clean_stack": {"Hf207": 0.02, "Hf228": 0.01, "Hf204": 0.02}, "spin_on_the_near_atoms_muB": 0.0, "shift_of_the_oxide's_bands_eV_by_distance_from_that_interface": {"4 Å": 0.16, "7 Å": 0.29, "11 Å": 0.33, "15 Å": 0.22, "18 Å": 0.11}}}, "run_times": ["search of the defect's forms with the learned potential PET-MAD (305 atoms): 374 s on 16 vCPUs (AMD EPYC).", "relaxation with r²SCAN (304 atoms): 142 s on 16 vCPUs (AMD EPYC).", "single point with r²SCAN, 4 runs (304 to 305 atoms): 328 to 2,079 s each on 32 vCPUs (AMD EPYC, AMD EPYC 9755).", "relaxation with r²SCAN, 6 runs (305 atoms): 425 to 1,508 s each on 32 vCPUs (AMD EPYC 9755, Intel Xeon).", "relaxations with a learned potential, and not DFT (305 atoms): 12 s on one shared H100.", "single point with HSE06, 2 runs (304 atoms): 528 to 545 s each on one H200.", "relaxation with HSE06 (304 atoms): 57 s on one H200.", "run in the DFT code that needed a larger machine (305 atoms): 3,912 s on 60 vCPUs (AMD EPYC).", "relaxation with HSE06 (305 atoms): 552 s on one H100.", "single point with HSE06 (305 atoms): 2,057 s on one H100.", "single point with LAK, 2 runs (304 to 305 atoms): 719 to 2,109 s each on 32 vCPUs (AMD EPYC, AMD EPYC 9755)."]}